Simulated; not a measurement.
{"material": "rutile TiO₂ with 2 Al for Ti and 1 O vacancy in 8 formula units, in the lowest arrangement found, as a (110) film strained 50% of the way to the lattice of IrO₂", "wanted": "its permittivity, soft modes and gap, as a capacitor's dielectric", "series": ["rutile TiO₂ with n times 2 Al for Ti and 1 O vacancy, in the lowest arrangement found, as a (110) film strained 50% of the way to the lattice of IrO₂: the share changes", "rutile TiO₂ with 2 Al for Ti and 1 O vacancy in 8 formula units, in the lowest arrangement found, as a (110) film strained 50% of the way to the lattice of an electrode: the electrode changes", "rutile TiO₂ with 2 Al for Ti and 1 O vacancy in 8 formula units, in the lowest arrangement found, as a (hkl) film strained 50% of the way to the lattice of IrO₂: the film's plane changes", "rutile TiO₂ with 2 Al for Ti and 1 O vacancy in 8 formula units, in the lowest arrangement found, as a (110) film strained towards the lattice of IrO₂: the share of the misfit changes"], "method": "Plane-wave PAW DFT in VASP 6.6.1 (a patched build, r10), at 0 K and without spin, in a neutral periodic cell, Ti₆Al₂O₁₅. It has a cutoff of 600 eV, mostly the GW potentials, a correction for Pulay stress, and 16 k-points, moved a quarter of a step off Γ. The learned potential PET-MAD relaxed all 16 distinct arrangements of the added and missing atoms, and the film keeps the stress-free cell's. It then searched for distortions from 33 shaken starts, and PBEsol relaxed its lowest 2 minima and went on from the lowest. The arrangements had two searches, of which the second and longer favoured symmetric ones, and replaced the first only if PBEsol put it 3 meV per formula unit lower. As the cell repeats, its added Al atoms form endless sheets of sites under 4.7 Å apart. Each functional relaxed the atoms and the lattice itself, and went on downhill wherever a vibration at Γ was unstable, alone or with a strain, whose stiffness was taken from the learned potential. So only distortions with this cell's period were tried. The film is a bulk cell with no surfaces, which can stretch and shear out of its plane. Its strain is counted from the stress-free cell's lattice in the same functional, with the shear that its dopants' order gives it, and is positive in tension. The electrode gives only its lattice, which is relaxed in that functional without spin. The misfit is between the two crystals' lattices, each averaged to its ideal phase's symmetry. Force constants are by central differences: along all 66 directions in PBEsol, and along the soft and polar ones (9 in r²SCAN+rVV10 and 9 in the LDA) in the others, with PBEsol's between the rest. Optical permittivities and Born charges are by perturbation theory, which VASP doesn't have for meta-GGAs. So each permittivity that is labelled r²SCAN+rVV10 has that functional's structure and forces, but PBEsol's optical part and Born charges on that structure. For fields of 1 MV/cm, the atoms are relaxed at fixed strain under the field's forces on their zero-field Born charges, with the symmetry that the field leaves. Gaps are on a finer mesh through Γ. A hybrid's is for the r²SCAN+rVV10 structure, as PBEsol's gap there plus the hybrid's change from it on a coarse mesh. The dielectric-dependent hybrid is PBE0 with its share of exact exchange set to 1 over PBEsol's mean optical permittivity there.", "definitions": "Permittivities are relative and at fixed strain, for one domain with classical ions at 0 K, and have no part from moving walls, hopping defects or carriers. a, b and c are the conventional axes of the ideal rutile structure, as this cell deforms them. Where it shears them, values along a, b and c are along the three perpendicular directions that lie nearest to them. A mean is a third of the trace. A numerical range is for every force constant being 0.1 eV/Å² stiffer or softer, and a permittivity is given as over a value where a direction that carries a dipole is too flat to resolve. The permittivity between two fields is the change in electric displacement over the change in field, each applied to the relaxed cell. An axis's soft mode is the lowest transverse vibration that gives at least a tenth of the ions' permittivity along it, or else the one that gives most. Where several give about a tenth, a slight change in the forces can change which that is. Even with no strain, a film's plane can split equal vibrations, and so their share. A negative frequency is an imaginary one. A polar distortion is one that allows a polarisation which the ions on their ideal sites wouldn't, and may be only a dopant's off-centring. Shifts are from the nearest ideal sites, less the anions' mean shift. Their polarisation has no part from the electrons, and includes that of the atoms that move around a dopant or vacancy, which isn't ferroelectricity. Space groups hold within 0.012 Å, and coordinations are Hoppe's effective ones. A cell's framework is the bonds of the cations on Ti's sites, up to 1.3 times each one's mean length. The cell counts as its phase while it keeps most of the ideal framework's bonds, gains few others, and keeps roughly its shape, so it may be tilted, distorted, or rebuilt around a dopant.", "known_errors": ["Against measurements, where the first method is judged by marks that were set beforehand. In these checks alone, a cell with any polar distortion counts as having a 1/ε of 0, since none of the measured crystals is ferroelectric.", "1/ε of rutile, anatase, SnO₂ and GeO₂ at room temperature, in r²SCAN+rVV10, PBEsol and the LDA: 7 values are off by a mean 27%, 31% and 21%, or with signs −23%, −31% and −19% (mark 20%). That misses.", "1/ε of rutile, titanates and BaZrO₃ under 50 K, in r²SCAN+rVV10, PBEsol and the LDA: 6 values are off by a mean 32%, 49% and 31%, or with signs −27%, −49% and −2.7% (mark 20%). That misses.", "1/ε between undoped oxides or their axes, in r²SCAN+rVV10, PBEsol and the LDA: 20 changes are off by 23%, 24% and 26% of their mean size (mark 50%); the sign is right in 20, 20 and 20 of 20 (mark 80%). That passes. Scored again afterwards, with each polar cell's own permittivity: 20 changes are off by 24%, 26% and 26% of their mean size; the sign is right in 20, 19 and 20 of 20.", "1/ε with doping or alloying, in rutile, perovskites and MgO, where Al in rutile has only a sign, in r²SCAN+rVV10, PBEsol and the LDA: 7 changes are off by 132%, 122% and 136% of their mean size (mark 50%); the sign is right in 8, 5 and 7 of 10 (mark 80%). That misses. Scored again afterwards, with each polar cell's own permittivity: 7 changes are off by 62%, 72% and 63% of their mean size; the sign is right in 8, 6 and 7 of 10.", "Anatase's soft mode under strain, with no measurement on strained rutile, in r²SCAN+rVV10, PBEsol and the LDA: 3 changes are off by 113%, 121% and 62% of their mean size (mark 50%); the sign is right in 3, 3 and 3 of 3 (mark 100%). That misses.", "SrTiO₃'s permittivity between ±1 MV/cm at room temperature, from a fit that is probably extrapolated, and which of two directions in rutile a field lowers more, in r²SCAN+rVV10, PBEsol and the LDA: 1 value is off by 39%, 54% and 17%, or with signs 39%, 54% and 17% (mark 30%); the sign is right in 1, 1 and 1 of 1 (mark 100%). That misses.", "Undoped oxides' soft modes at room temperature, in r²SCAN+rVV10, PBEsol and the LDA: 11 values are off by a mean 17%, 27% and 15%, or with signs −14%, −27% and −9% (mark 15%). That misses.", "Lattice constants from rutile to RuO₂, IrO₂ and SnO₂, in r²SCAN+rVV10, PBEsol and the LDA: 6 changes are off by 10%, 17% and 16% of their mean size (mark 20%); the sign is right in 6, 6 and 6 of 6 (mark 100%). That passes.", "Undoped oxides' lattice constants at room temperature, in r²SCAN+rVV10, PBEsol and the LDA: 12 values are off by a mean 0.2%, 0.3% and 1.2%, or with signs −0.2%, −0.3% and −1.2% (mark 0.5%). That passes.", "Undoped oxides' optical permittivity, which for the first method is PBEsol's on its structure, in r²SCAN+rVV10, PBEsol and the LDA: 7 values are off by a mean 15%, 16% and 15%, or with signs 15%, 16% and 15% (mark 10%). That misses.", "Undoped oxides' gaps, mostly optical ones, in HSE06, the dielectric-dependent hybrid, r²SCAN+rVV10, PBEsol and the LDA: 18 values are off by a mean 8%, 6%, 29%, 42% and 40%, or with signs −2.6%, 3.0%, −29%, −42% and −40% (mark 10%); 11 changes are off by 38%, 20%, 38%, 48% and 43% of their mean size (mark 50%); the sign is right in 10, 11, 10, 9 and 10 of 11 (mark 80%). That passes.", "Undoped rutile TiO₂ is much too soft here. Its permittivity in r²SCAN+rVV10 is about 270 along a and 440 along c, against a measured 90 and 167 at room temperature, and 115 and 251 at 4 K (Samara and Peercy). So it probably turns polar too readily with strain or dopants. In PBEsol even the stress-free crystal distorts, by its vibration at (½, ½, ¼), which the real one doesn't.", "A ferroelectric cell's permittivity is that of one frozen domain. So a dopant or strain that makes it more polar can lower it here, and yet raise it at room temperature, by bringing the Curie point nearer. No such permittivity has a check against measurements.", "A finer k-mesh moved a soft mode's force constant by up to 0.1 eV/Å² in rutile, anatase and SrTiO₃, which is about 3% of a permittivity of 100, and 30% of one of 1,000. Equivalent axes can differ by as much. Four cases were repeated whole on finer meshes, which moved their gaps by under 1%.", "In the first 63 repeats in Quantum ESPRESSO, with other potentials, PBEsol's 1/ε differed by a median 3%. Soft crystals differed more: KTaO₃'s permittivity was about 330 here and 2,500 there, and BaO's 109 and 75.", "A doped cell is one arrangement, and not an average over them. So the arrangement, and the cell's shape, can decide the sign of a change, and of a trend with the share.", "The learned potential slightly favours polar forms. Of the first 135 cells that were searched again from another seed, two ended lower, by 1 and 4 meV per formula unit. "], "doubts": ["Some of these results are doubtful; see the notes after them."], "static_permittivity_normal_to_the_film": {"r²SCAN+rVV10": 32.7, "PBEsol": 31.0, "LDA": 35.3}, "static_permittivity_along_a_b_c": {"r²SCAN+rVV10": [32.6, 32.6, 87.0], "PBEsol": [32.3, 32.3, 83.6], "LDA": [34.2, 34.2, 95.7]}, "mean_static_permittivity": {"r²SCAN+rVV10": 50.7, "PBEsol": 49.4, "LDA": 54.7}, "principal_static_permittivities": {"r²SCAN+rVV10": [30.4, 32.3, 89.3], "PBEsol": [28.5, 33.4, 86.2], "LDA": [33.0, 33.4, 97.7]}, "optical_permittivity_along_a_b_c": {"PBEsol on the r²SCAN+rVV10 structure": [5.68, 5.68, 6.46], "PBEsol": [5.61, 5.61, 6.38], "LDA": [5.73, 5.73, 6.51]}, "normal to the film": {"static_permittivity's_numerical_range": {"r²SCAN+rVV10": [32.2, 33.2], "PBEsol": [30.6, 31.5], "LDA": [34.8, 35.9]}, "permittivity_between_fields_of_±1_MV_per_cm": {"r²SCAN+rVV10": 33.1, "PBEsol": 31.3, "LDA": 35.8}, "polarisation_gained_in_each_field_uC_per_cm2": {"r²SCAN+rVV10": [3.01, 2.68], "PBEsol": [2.8, 2.57], "LDA": [3.31, 2.86]}, "energy_stored_in_each_field_J_per_cm3": {"r²SCAN+rVV10": [1.55, 1.32], "PBEsol": [1.43, 1.27], "LDA": [1.71, 1.4]}}, "soft_mode_along_a_b_c_per_cm": {"r²SCAN+rVV10": [264, 264, 123], "PBEsol": [254, 254, 125], "LDA": [259, 259, 119]}, "its_share_of_the_ions'_permittivity": {"r²SCAN+rVV10": [0.26, 0.26, 0.7], "PBEsol": [0.22, 0.22, 0.66], "LDA": [0.21, 0.21, 0.71]}, "the_cell's_lowest_and_highest_optical_vibration_per_cm": {"PBEsol": [59, 841]}, "gap_eV": {"r²SCAN+rVV10": 2.56, "PBEsol": 2.2, "LDA": 2.17, "HSE06": 3.83, "dielectric-dependent hybrid": 3.79}, "dielectric-dependent_hybrid's_share_of_exact_exchange": 0.168, "space_group": {"r²SCAN+rVV10": "Cm, whose arrangement is itself polar", "PBEsol": "Cm, whose arrangement is itself polar", "LDA": "Cm, whose arrangement is itself polar"}, "a_b_c_A": {"r²SCAN+rVV10": [4.491, 4.491, 3.058], "PBEsol": [4.5, 4.5, 3.052], "LDA": [4.459, 4.459, 3.034]}, "angles_deg": {"r²SCAN+rVV10": [89.6, 89.6, 88.6], "PBEsol": [89.6, 89.6, 88.4], "LDA": [89.6, 89.6, 88.6]}, "volume_per_formula_unit_A3": {"r²SCAN+rVV10": 30.82, "PBEsol": 30.89, "LDA": 30.15}, "mean_polar_shift_of_Ti_along_a_b_c_A": {"r²SCAN+rVV10": [-0.035, -0.035, 0.082], "PBEsol": [-0.039, -0.039, 0.09], "LDA": [-0.032, -0.032, 0.078]}, "polarisation_of_the_ions'_shifts_by_formal_charges_uC_per_cm2": {"r²SCAN+rVV10": 14.9, "PBEsol": 16.6, "LDA": 14.3}, "as_a_film": {"normal_along_a_b_c": [0.71, 0.71, -0.01], "electrode's_a_c_A": {"r²SCAN+rVV10": [4.474, 3.161], "PBEsol": [4.472, 3.154], "LDA": [4.44, 3.14]}, "strain_of_a_c_that_sets_the_plane_percent": {"r²SCAN+rVV10": [-0.66, 3.51], "PBEsol": [-0.83, 3.51], "LDA": [-0.71, 3.63]}, "mean_stress_in_the_plane_GPa": {"r²SCAN+rVV10": 6.3, "PBEsol": 5.3, "LDA": 6.6}, "energy_over_the_stress-free_cell_meV_per_formula_unit": {"r²SCAN+rVV10": 36.2, "PBEsol": 33.0, "LDA": 38.0}}, "what_explains_them_in_r²SCAN+rVV10": {"by_element": {"Al": {"mean_bond_A": 1.885, "shortest_bond_A": 1.796, "coordination": 5.5, "largest_shift_A": 0.31, "mean_PBEsol_born_charge_along_a_b_c_e": [3.49, 3.49, 3.51]}, "Ti": {"mean_bond_A": 1.935, "shortest_bond_A": 1.768, "coordination": 5.3, "largest_shift_A": 0.43, "mean_PBEsol_born_charge_along_a_b_c_e": [5.27, 5.27, 6.21]}, "O": {"largest_shift_A": 0.29, "mean_PBEsol_born_charge_along_a_b_c_e": [-2.57, -2.57, -2.95]}}, "framework's_bonds": {"ideal": 45, "lost": 0, "new": 0}, "cations_on_the_sites_beside_each_anion_vacancy": ["Al Ti Ti"], "valence_edge": {"over_the_mean_potential_at_the_oxygen_cores_eV": 122.66, "elements'_shares": {"O": 0.98}}, "conduction_edge": {"over_the_mean_potential_at_the_oxygen_cores_eV": 125.22, "elements'_shares": {"Ti": 0.91, "O": 0.09}}}, "changes": {"from": "rutile TiO₂ with 2 Al for Ti and 1 O vacancy in 8 formula units, in the lowest arrangement found, as a (110) film at 0% biaxial strain", "1000 over the static permittivity normal to the film": {"r²SCAN+rVV10": -2.0, "PBEsol": -2.5, "LDA": -0.4, "methods_agree_on_the_sign": "too close to tell"}, "1000 over the mean static permittivity": {"r²SCAN+rVV10": -4.1, "PBEsol": -1.8, "LDA": -4.8, "methods_agree_on_the_sign": "yes"}, "the permittivity between fields of ±1 MV/cm normal to the film": {"r²SCAN+rVV10": 1.9, "PBEsol": 2.4, "LDA": 0.0, "methods_agree_on_the_sign": "too close to tell"}, "the gap, in eV": {"r²SCAN+rVV10": -0.01, "PBEsol": 0.03, "LDA": 0.03, "HSE06": 0.03, "dielectric-dependent hybrid": 0.01, "methods_agree_on_the_sign": "too close to tell"}}, "a_further_search": "A search three times as long as the first, from another seed, ended no more than 0.5 meV per formula unit lower in PBEsol.", "r²SCAN+rVV10_structure": {"cell_A": [[4.545, 4.545, 0.036], [4.437, -4.437, 0.0], [-4.513, -0.077, -6.133]], "fractional_positions": {"Al": "0.3683 0.8677 0.7354; 0.8744 0.3973 0.7947", "Ti": "0.1041 0.6326 0.2652; 0.3208 0.2510 0.5019; 0.5821 0.1001 0.2003; 0.9817 0.9931 0.9863; 0.7339 0.7488 0.4976; 0.4677 0.4912 0.9824", "O": "0.3694 0.1738 0.7386; 0.3694 0.5648 0.7386; 0.0563 0.7531 0.5061; 0.4514 0.7540 0.5080; 0.1375 0.3220 0.2620; 0.1375 0.9400 0.2620; 0.1926 0.5001 0.0001; 0.8813 0.0829 0.7581; 0.8813 0.6752 0.7581; 0.6085 0.2571 0.5141; 0.6282 0.4258 0.2552; 0.2931 0.9887 0.9774; 0.6843 0.9935 0.9870; 0.6282 0.8294 0.2552; 0.8028 0.5078 0.0155"}}, "notes_on_the_results": {"doubts": ["Since the film keeps the shear of its dopants' order, lengths in its plane differ by up to 1.5% in r²SCAN+rVV10 from those of an unsheared film on that electrode, whose permittivity could differ by tens of percent.", "In PBEsol the cell is polar, so its permittivity may be a frozen ferroelectric's, and far from that at room temperature."]}, "run_times": ["a search with the learned potential PET-MAD, 4 runs (12 to 23 atoms): 35 to 170 s each on 16 vCPUs (AMD EPYC, Intel Xeon).", "a search with the learned potential PET-MAD (23 atoms): 110 s on 32 vCPUs (Intel Xeon).", "PBEsol relaxation in VASP, 13 runs (12 to 23 atoms): 138 to 331 s each on 16 vCPUs (AMD EPYC, Intel Xeon).", "PBEsol forces on displaced atoms in VASP, 12 runs (23 atoms): 676 to 1,400 s each on 16 vCPUs (AMD EPYC, Intel Xeon).", "r²SCAN+rVV10 relaxation in VASP, 3 runs (12 to 23 atoms): 969 to 1,053 s each on 16 vCPUs (AMD EPYC).", "PBEsol permittivity and Born charges by perturbation theory in VASP, 3 runs (23 atoms): 769 to 1,410 s each on 16 vCPUs (AMD EPYC).", "r²SCAN+rVV10 forces on displaced atoms in VASP, 9 runs (23 atoms): 572 to 1,117 s each on 16 vCPUs (AMD EPYC, Intel Xeon).", "r²SCAN+rVV10 relaxation under constant forces in VASP, 2 runs (23 atoms): 1,125 to 1,472 s each on 16 vCPUs (AMD EPYC).", "r²SCAN+rVV10 levels on a fine mesh in VASP (23 atoms): 324 s on 16 vCPUs (Intel Xeon).", "PBEsol relaxation under constant forces in VASP, 2 runs (23 atoms): 245 to 265 s each on 16 vCPUs (AMD EPYC, Intel Xeon).", "PBEsol levels on a fine mesh in VASP, 3 runs (23 atoms): 218 to 267 s each on 16 vCPUs (AMD EPYC).", "LDA relaxation in VASP, 3 runs (12 to 23 atoms): 231 to 499 s each on 16 vCPUs (AMD EPYC, Intel Xeon).", "LDA forces on displaced atoms in VASP, 3 runs (23 atoms): 158 to 1,092 s each on 16 vCPUs (AMD EPYC).", "LDA permittivity and Born charges by perturbation theory in VASP (23 atoms): 893 s on 16 vCPUs (AMD EPYC).", "LDA relaxation under constant forces in VASP, 2 runs (23 atoms): 233 to 282 s each on 16 vCPUs (AMD EPYC).", "LDA levels on a fine mesh in VASP (23 atoms): 246 s on 16 vCPUs (AMD EPYC).", "HSE06 single point in VASP, 2 runs (23 atoms): 455 to 531 s each on 32 vCPUs (AMD EPYC).", "dielectric-dependent hybrid single point in VASP (23 atoms): 606 s on 32 vCPUs (AMD EPYC)."]}